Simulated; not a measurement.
{"material": "amorphous Hf₃₉Zr₂₇La₂₆Al₈ oxynitride with 42% N", "nominal_atomic_percent": {"Al": 3.18, "Hf": 15.52, "La": 10.35, "N": 25.28, "O": 34.91, "Zr": 10.75}, "how_its_cells_were_made": "The learned potential PET-MAD-S 1.6 cooled 6 melts of about 102 atoms (starting temperature 4300 to 4500 K) at 95 to 99 K/ps, with its pressure corrected to DFT's, to 45% of their starting temperature, and then to 300 K in a few ps. VASP, in r²SCAN+rVV10 without spin, then relaxed each glass's atoms and volume at 0 K. Springs kept the hot anions from pairing. So fast a quench leaves more disorder than a real glass has, and the composition may really crystallise or unmix.", "cell": "Number 2 of 6. One cell's values scatter about the glass's.", "atoms_in_the_cell": {"Al": 3, "Hf": 15, "La": 10, "N": 25, "O": 34, "Zr": 11}, "structure": {"method": "A learned potential's quench, last relaxed in r²SCAN+rVV10 by our DFT code.", "cubic_cell_side_angstrom": 11.224, "positions_angstrom": {"Al": [[8.97, 5.57, 3.28], [1.72, 7.94, 4.59], [4.43, 5.33, 10.69]], "Hf": [[5.67, 2.1, 0.11], [6.67, 5.42, 5.52], [7.64, 5.88, 9.36], [7.71, 10.0, 9.09], [4.75, 10.38, 0.59], [6.95, 7.89, 0.49], [1.57, 1.77, 6.86], [10.5, 4.58, 9.01], [7.89, 2.7, 3.52], [9.22, 3.29, 0.57], [5.28, 3.89, 7.88], [6.05, 5.06, 1.84], [10.44, 10.98, 8.74], [5.91, 10.85, 3.23], [1.84, 7.5, 9.95]], "La": [[2.02, 2.84, 10.41], [1.56, 11.1, 1.61], [7.43, 0.19, 6.04], [8.67, 10.94, 1.21], [9.77, 7.29, 6.43], [2.05, 5.28, 7.28], [1.02, 3.36, 3.17], [10.79, 7.91, 2.2], [4.69, 8.48, 6.84], [10.64, 11.02, 4.68]], "N": [[3.97, 0.79, 10.9], [3.88, 10.8, 2.6], [9.55, 6.42, 8.9], [6.1, 6.07, 11.09], [6.8, 5.19, 7.62], [5.27, 6.92, 4.93], [7.45, 6.45, 2.49], [0.43, 2.65, 5.34], [1.97, 8.05, 2.77], [0.57, 0.03, 7.03], [9.34, 9.26, 7.92], [0.75, 9.18, 9.12], [5.77, 2.31, 9.3], [8.47, 4.19, 10.1], [9.39, 10.25, 10.38], [0.25, 8.72, 5.47], [3.07, 9.24, 11.16], [2.9, 9.03, 5.53], [4.4, 4.45, 6.13], [7.69, 9.89, 3.69], [5.55, 8.7, 1.97], [3.42, 1.25, 5.94], [8.45, 4.39, 4.65], [5.95, 2.15, 6.71], [8.56, 0.59, 8.24]], "O": [[2.88, 1.49, 8.58], [2.09, 6.23, 5.02], [10.93, 3.44, 10.75], [2.68, 7.5, 8.0], [7.75, 7.12, 5.39], [7.1, 3.35, 1.59], [1.03, 3.25, 8.2], [6.05, 10.44, 7.87], [6.29, 1.52, 4.01], [9.74, 4.57, 2.03], [7.53, 7.94, 9.65], [6.51, 9.81, 10.89], [5.89, 4.24, 3.87], [9.25, 1.88, 2.24], [5.27, 10.37, 5.14], [10.85, 5.16, 6.84], [8.9, 8.13, 0.7], [8.91, 1.72, 5.04], [1.53, 2.16, 1.42], [9.46, 3.14, 7.85], [3.36, 10.24, 7.98], [0.81, 0.58, 10.19], [6.23, 0.54, 1.42], [10.68, 10.28, 2.37], [1.06, 5.69, 9.36], [10.21, 6.58, 3.92], [1.44, 0.33, 3.88], [3.89, 4.69, 9.13], [4.27, 5.94, 2.33], [3.2, 3.59, 3.82], [7.98, 1.7, 10.92], [3.17, 6.45, 11.18], [4.62, 3.82, 0.47], [0.26, 7.53, 11.21]], "Zr": [[4.7, 2.63, 5.04], [7.88, 2.35, 8.99], [3.83, 5.54, 4.29], [9.94, 3.51, 5.97], [3.21, 10.8, 4.59], [9.96, 8.21, 9.97], [2.44, 10.76, 9.71], [6.74, 7.97, 3.74], [4.67, 0.83, 7.85], [3.51, 7.78, 1.59], [1.41, 9.32, 7.08]]}}, "density": {"method": "The volume that VASP's r²SCAN+rVV10 gave after the learned potential's quench.", "known_error": "It was 4% from the measured density (root mean square) in 45 oxide glasses and dense films.", "g_per_cm3": 7.1}, "thermal_conductivity": {"method": "Calculated by the harmonic theory of Allen and Feldman, in r²SCAN+rVV10 without spin, by our plane-wave PAW DFT code. That relaxed the cell's atoms again at its volume, to 0.003 eV/Å, and found its force constants by perturbation theory, at 500 eV and Γ. They were interpolated to 4×4×4 wavevectors, with the long-ranged forces of the Born charges. A mode's diffusivity sums its couplings to the others by the heat flux, and we gave that sum's delta function a Gaussian's standard deviation of 1.1 meV, which is four spacings of the lower half of the modes. The modes have Bose–Einstein statistics, and the structure is frozen at every temperature. Anharmonicity, the long free paths of sound waves, any electrons' heat and a film's interfaces are left out.", "known_error": "It usually reads low, and it failed its check on films. For about 55 bulk oxide glasses at room temperature, it gave a median 0.8 of the measured value, and 0.65 to 1.1 for eight in ten. About a quarter of those were measured as diffusivities, which we multiplied by our own heat capacities. For 19 oxide and nitride films the median was 0.8 too, but that range was 0.5 to 1.6, and it predicted the changes between one laboratory's films no better than assuming none. In–Zn and In–Ga–Zn oxides read 0.45 to 0.75, and no oxide of Hf or Zr could be checked. Other temperatures are nearly unchecked, and the cold values can be much lower still, as Si₃N₄'s was at 100 K.", "cautions": ["Some of these results are doubtful; see the notes after them."], "at_300_k_w_per_m_k": 0.747, "along_x_y_and_z_at_300_k_w_per_m_k": [0.73, 0.74, 0.771], "by_temperature_w_per_m_k": {"100 K": 0.384, "150 K": 0.521, "200 K": 0.622, "250 K": 0.695, "300 K": 0.747, "400 K": 0.811, "500 K": 0.847, "600 K": 0.868}, "notes_on_the_results": {"cautions": ["In this cell, some interpolated modes away from Γ are imaginary, and are left out."]}}, "dielectric_response": {"method": "Perturbation theory in r²SCAN+rVV10 by our DFT code, on a shifted 2×2×2 mesh, with the ions' part from the harmonic modes at Γ. One soft mode can dominate that part in a cell.", "known_error": "These weren't themselves checked against measurements. In 356 oxide cells both constants were a median 2% above those of a method in VASP, whose static constant erred by about 25% against measured oxides. That one was 1.6 to 1.8 times too high for five of nine films with much La or Zr, and only 0.4 to 0.6 of the four highest measured constants, those of Nb₂O₅, SrTa₂O₆, LaLuO₃ and a bismuth borate.", "electronic_dielectric_constant": 5.47, "static_dielectric_constant": 27.5, "mean_born_charges_e": {"Al": 2.84, "Hf": 4.6, "La": 4.26, "N": -3.2, "O": -2.68, "Zr": 4.62}}, "run_times": ["r²SCAN+rVV10 relaxation, perturbation theory with a field and Allen–Feldman sums in our DFT code (98 atoms): 790 s on 16 vCPUs (AMD EPYC)."]}